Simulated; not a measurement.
{"material": "amorphous Si₀.₉Al₀.₁O₀.₇₈N₀.₇₈ on 4H-SiC", "family": "amorphous insulators on GaN and silicon carbide", "design": {"channel": "4H-SiC", "host": "Si", "guest": "Al", "share": 0.1, "nitrogen": 0.5}, "what": "one cell of amorphous Si₀.₉Al₀.₁O₀.₇₈N₀.₇₈", "formula": "Al5N39O39Si45", "method": "Quenched from the melt with the learned potential PET-MAD, which also gave the vibrations, and relaxed with its cell in r²SCAN (our DFT code). The gap with vibrations is from one snapshot, so its difference from the gap at rest is noisy. A gap is at Γ. It passes over one filled level for every 20 anions, and up to as many empty ones that are spread over fewer than ten atoms. The optical permittivity is from r²SCAN in VASP.", "check_against_measurements": {"summary": "Barriers for holes were compared with 18 photoemission values from three groups, mostly of simple oxides on GaN. A change of insulator within one group's values was 0.63 eV off, against 1.03 eV for predicting no change, but among the metal oxides alone it was hardly better than predicting no change. Barriers for electrons failed the same check (1.6 eV off, no better than no change), and oxynitrides, the interface's own dipole and the other properties are unchecked.", "properties": {"barrier for holes": {"bar": "missed, with an error in a change of 0.63 eV, where 0.5 was allowed and predicting no change gives 1.03", "least_change_taken_as_resolved": "0.65 eV"}}, "failed": {"barrier for electrons": "an error in a change of 1.63 eV, against a bar of 0.50 and 1.60 for predicting no change"}}, "known_limit": "Against 12 measured cases on GaN and SiC, ten of this method's conduction edges were within about 0.8 eV, as often high as low. MgO's was about 3 eV too low, and that of an oxide of Al and Ti 1.5 eV too high. So a change in the barrier for electrons between insulators was no better than predicting none.", "caveats": ["By our own rule, a cell is partly crystallised if its cations' strongest Bragg peak is over half a perfect crystal's. Glassy ones have 0.15 to 0.4 of it, and some lie between.", "The hybrid's gaps of these glasses can miss those of real films by about 2 eV either way. Silica's is 9.9 eV against a measured 8.9 (Afanas'ev and Stesmans, 2000), and MgO's barriers on GaN are 2.3 eV for holes and 0.1 for electrons, against a measured 1.2 and 2.8 (Supardan and colleagues, 2019)."], "quench_ps": 13.8, "partly_crystallised": false, "density_g_cm3": 2.522, "optical_permittivity_zz": 2.938, "gap_ev": {"r2scan": 4.185, "hse06": 5.106, "dielectric_dependent_pbe0": 6.676, "dielectric_dependent_pbe0_with_vibrations": 6.095}, "cations": {"Al": {"anions_around": 4.0, "median_bond_angstrom": 1.836}, "Si": {"anions_around": 3.956, "median_bond_angstrom": 1.699}}, "largest_force_left_ev_angstrom": 0.024, "structure_from_learned_potential": {"lattice_angstrom": [[11.931, 0.0, 0.0], [0.0, 11.931, 0.0], [0.0, 0.0, 11.931]], "sites_fractional": [["Si", 0.8469, 0.0953, 0.2393], ["Si", 0.9257, 0.8101, 0.7926], ["Si", 0.0852, 0.176, 0.2833], ["N", 0.8379, 0.6116, 0.2653], ["N", 0.374, 0.4453, 0.3472], ["N", 0.5753, 0.7089, 0.8916], ["Al", 0.5385, 0.4953, 0.08], ["N", 0.9921, 0.5052, 0.6283], ["N", 0.8491, 0.3014, 0.4639], ["N", 0.8892, 0.3885, 0.2686], ["Si", 0.3375, 0.4943, 0.4778], ["Si", 0.3493, 0.5778, 0.2917], ["O", 0.9549, 0.7269, 0.4425], ["N", 0.3923, 0.0006, 0.9331], ["Si", 0.9803, 0.3586, 0.9593], ["Si", 0.6262, 0.8576, 0.1213], ["Si", 0.8699, 0.7786, 0.5559], ["O", 0.1448, 0.4118, 0.7703], ["Si", 0.5821, 0.3333, 0.8643], ["O", 0.2713, 0.8877, 0.105], ["Si", 0.2198, 0.8052, 0.0072], ["Si", 0.9601, 0.3499, 0.3918], ["N", 0.3389, 0.7755, 0.9266], ["Si", 0.0141, 0.412, 0.7305], ["N", 0.4916, 0.8431, 0.0796], ["N", 0.3444, 0.6323, 0.4354], ["O", 0.2583, 0.9349, 0.7623], ["O", 0.4936, 0.2345, 0.8764], ["Si", 0.8253, 0.711, 0.3639], ["N", 0.8936, 0.8862, 0.9084], ["N", 0.1012, 0.0583, 0.5763], ["Si", 0.714, 0.4376, 0.6918], ["N", 0.7555, 0.2094, 0.2266], ["O", 0.8123, 0.8273, 0.3004], ["N", 0.1922, 0.2025, 0.1957], ["Si", 0.0407, 0.9292, 0.5865], ["O", 0.9185, 0.7741, 0.1094], ["N", 0.8557, 0.9842, 0.1458], ["N", 0.411, 0.2214, 0.2848], ["N", 0.6853, 0.9446, 0.4864], ["N", 0.5167, 0.5952, 0.7297], ["Si", 0.8703, 0.2831, 0.1748], ["Si", 0.5882, 0.471, 0.4723], ["O", 0.6866, 0.9281, 0.0211], ["O", 0.7041, 0.2754, 0.8869], ["Si", 0.8155, 0.9674, 0.0011], ["Si", 0.1109, 0.1671, 0.6702], ["Si", 0.4755, 0.4661, 0.6936], ["N", 0.5853, 0.3806, 0.7265], ["Al", 0.7361, 0.3035, 0.3502], ["Al", 0.0048, 0.778, 0.9908], ["Si", 0.8106, 0.0153, 0.4968], ["O", 0.0705, 0.2724, 0.3819], ["N", 0.7571, 0.7235, 0.4886], ["O", 0.1005, 0.3408, 0.0186], ["O", 0.8405, 0.0546, 0.3696], ["O", 0.0805, 0.0725, 0.7911], ["O", 0.4832, 0.3903, 0.1637], ["Si", 0.0824, 0.4919, 0.5279], ["O", 0.4529, 0.8456, 0.7511], ["O", 0.6886, 0.4782, 0.5622], ["Si", 0.4711, 0.3529, 0.2913], ["Si", 0.1744, 0.0183, 0.4549], ["O", 0.126, 0.701, 0.3056], ["O", 0.0937, 0.1228, 0.0042], ["N", 0.5348, 0.813, 0.432], ["Si", 0.6041, 0.5695, 0.8517], ["Si", 0.5915, 0.9366, 0.3745], ["N", 0.5673, 0.4574, 0.9336], ["Si", 0.8615, 0.5681, 0.8821], ["Si", 0.9024, 0.8659, 0.2044], ["N", 0.1265, 0.8767, 0.4778], ["O", 0.0369, 0.5446, 0.1781], ["O", 0.5282, 0.056, 0.3803], ["O", 0.8223, 0.5883, 0.0135], ["Si", 0.476, 0.6889, 0.397], ["N", 0.7428, 0.5419, 0.7966], ["Si", 0.646, 0.81, 0.5263], ["O", 0.8572, 0.7524, 0.6873], ["Si", 0.2409, 0.3641, 0.6862], ["Si", 0.816, 0.2319, 0.9416], ["N", 0.3069, 0.0489, 0.4349], ["Si", 0.1667, 0.223, 0.0539], ["Si", 0.9478, 0.5193, 0.2755], ["O", 0.3952, 0.0524, 0.1606], ["O", 0.4528, 0.6122, 0.0548], ["Si", 0.1367, 0.6387, 0.1797], ["N", 0.9631, 0.178, 0.2103], ["Si", 0.4642, 0.7287, 0.9912], ["Al", 0.3903, 0.1525, 0.9247], ["O", 0.8216, 0.1212, 0.586], ["Si", 0.3322, 0.1792, 0.1673], ["N", 0.0012, 0.2679, 0.6604], ["Si", 0.1301, 0.9353, 0.806], ["O", 0.357, 0.419, 0.7329], ["N", 0.5948, 0.3653, 0.3769], ["N", 0.8651, 0.3279, 0.0417], ["O", 0.0148, 0.879, 0.2788], ["Si", 0.4054, 0.1059, 0.3673], ["O", 0.2545, 0.5733, 0.1993], ["O", 0.8012, 0.3344, 0.6843], ["Si", 0.3622, 0.8923, 0.8414], ["N", 0.0162, 0.4868, 0.4019], ["O", 0.9444, 0.6862, 0.8655], ["O", 0.6906, 0.7376, 0.1327], ["O", 0.6234, 0.7802, 0.6554], ["N", 0.9531, 0.4579, 0.8609], ["Si", 0.536, 0.7385, 0.7524], ["N", 0.3096, 0.2215, 0.0305], ["O", 0.5728, 0.5973, 0.4293], ["N", 0.1194, 0.8741, 0.9312], ["Al", 0.9893, 0.103, 0.9081], ["O", 0.665, 0.5225, 0.1495], ["O", 0.1004, 0.0606, 0.3487], ["Si", 0.39, 0.9466, 0.0703], ["O", 0.4512, 0.6662, 0.2637], ["O", 0.9476, 0.2481, 0.8758], ["N", 0.9033, 0.9164, 0.5442], ["N", 0.8377, 0.0958, 0.9488], ["Si", 0.8696, 0.2513, 0.5975], ["O", 0.6234, 0.9219, 0.2434], ["N", 0.2208, 0.4518, 0.5516], ["Si", 0.0671, 0.8008, 0.3751], ["Si", 0.7559, 0.6178, 0.1334], ["N", 0.1324, 0.7074, 0.0598], ["O", 0.4605, 0.4577, 0.55], ["N", 0.236, 0.2268, 0.6779], ["N", 0.0396, 0.8667, 0.7175]]}, "structure_after_r2scan": {"lattice_angstrom": [[11.981, 0.018, 0.016], [0.018, 11.919, -0.151], [0.016, -0.151, 11.848]], "sites_fractional": [["Si", 0.8471, 0.0954, 0.2403], ["Si", 0.9276, 0.8074, 0.7913], ["Si", 0.0844, 0.1778, 0.2853], ["N", 0.8393, 0.6129, 0.2612], ["N", 0.3745, 0.4465, 0.3463], ["N", 0.5756, 0.7098, 0.8928], ["Al", 0.5373, 0.4962, 0.0797], ["N", 0.9936, 0.5031, 0.6289], ["N", 0.8484, 0.3024, 0.465], ["N", 0.8862, 0.3898, 0.2709], ["Si", 0.3376, 0.4956, 0.4786], ["Si", 0.3476, 0.5775, 0.2921], ["O", 0.9546, 0.7278, 0.4399], ["N", 0.392, 0.9999, 0.9357], ["Si", 0.9795, 0.3586, 0.9599], ["Si", 0.6257, 0.8596, 0.1213], ["Si", 0.8692, 0.7794, 0.5546], ["O", 0.1457, 0.4153, 0.7707], ["Si", 0.5837, 0.3318, 0.8619], ["O", 0.2705, 0.8862, 0.1066], ["Si", 0.2195, 0.8026, 0.007], ["Si", 0.9578, 0.3532, 0.3941], ["N", 0.3395, 0.7744, 0.9259], ["Si", 0.0157, 0.411, 0.7303], ["N", 0.4909, 0.8444, 0.0815], ["N", 0.3426, 0.6337, 0.4381], ["O", 0.2585, 0.9316, 0.7634], ["O", 0.4944, 0.234, 0.8751], ["Si", 0.8256, 0.7134, 0.3611], ["N", 0.8936, 0.8842, 0.9079], ["N", 0.1022, 0.0575, 0.5768], ["Si", 0.7138, 0.4379, 0.6899], ["N", 0.7563, 0.2086, 0.2258], ["O", 0.8131, 0.8293, 0.2995], ["N", 0.1908, 0.2085, 0.1984], ["Si", 0.0411, 0.9289, 0.5857], ["O", 0.9192, 0.771, 0.1071], ["N", 0.857, 0.9829, 0.1455], ["N", 0.411, 0.223, 0.2868], ["N", 0.6854, 0.9457, 0.4889], ["N", 0.5179, 0.5937, 0.73], ["Si", 0.8703, 0.282, 0.1753], ["Si", 0.5874, 0.474, 0.4718], ["O", 0.6862, 0.9303, 0.022], ["O", 0.705, 0.2729, 0.8851], ["Si", 0.8156, 0.9667, 0.0011], ["Si", 0.111, 0.1673, 0.6719], ["Si", 0.4765, 0.4641, 0.6936], ["N", 0.5863, 0.3785, 0.7237], ["Al", 0.7373, 0.3057, 0.3502], ["Al", 0.0064, 0.7756, 0.9897], ["Si", 0.8111, 0.0153, 0.4977], ["O", 0.0679, 0.2747, 0.3863], ["N", 0.7569, 0.7255, 0.4861], ["O", 0.0997, 0.3418, 0.0188], ["O", 0.84, 0.0547, 0.3705], ["O", 0.0804, 0.0698, 0.7921], ["O", 0.4846, 0.3896, 0.1615], ["Si", 0.0841, 0.4937, 0.5277], ["O", 0.4526, 0.8428, 0.7504], ["O", 0.688, 0.4799, 0.5615], ["Si", 0.4722, 0.3539, 0.2897], ["Si", 0.1745, 0.0181, 0.4527], ["O", 0.1253, 0.6975, 0.3029], ["O", 0.0958, 0.1237, 0.0055], ["N", 0.534, 0.8154, 0.4336], ["Si", 0.6055, 0.5697, 0.8526], ["Si", 0.5907, 0.9388, 0.3778], ["N", 0.5691, 0.4577, 0.9321], ["Si", 0.8615, 0.5669, 0.8801], ["Si", 0.903, 0.8651, 0.2028], ["N", 0.1265, 0.8769, 0.4748], ["O", 0.0365, 0.5402, 0.1744], ["O", 0.5276, 0.0585, 0.385], ["O", 0.8213, 0.5876, 0.0117], ["Si", 0.4726, 0.6911, 0.3995], ["N", 0.743, 0.5422, 0.7955], ["Si", 0.6455, 0.8111, 0.5271], ["O", 0.8584, 0.7504, 0.6851], ["Si", 0.2416, 0.3653, 0.6861], ["Si", 0.8163, 0.2306, 0.9413], ["N", 0.3063, 0.0487, 0.4318], ["Si", 0.1673, 0.2259, 0.0556], ["Si", 0.9481, 0.5192, 0.2742], ["O", 0.3901, 0.0533, 0.1653], ["O", 0.4519, 0.6126, 0.0533], ["Si", 0.1371, 0.6334, 0.176], ["N", 0.963, 0.1778, 0.212], ["Si", 0.4637, 0.7286, 0.9915], ["Al", 0.3925, 0.1521, 0.9254], ["O", 0.8219, 0.1226, 0.5876], ["Si", 0.3295, 0.1821, 0.1701], ["N", 0.0015, 0.2675, 0.6613], ["Si", 0.1303, 0.9326, 0.806], ["O", 0.3585, 0.4185, 0.7329], ["N", 0.5952, 0.3675, 0.3747], ["N", 0.8651, 0.3282, 0.0428], ["O", 0.0151, 0.8768, 0.2772], ["Si", 0.4049, 0.1055, 0.3649], ["O", 0.2548, 0.5694, 0.197], ["O", 0.8019, 0.3361, 0.6847], ["Si", 0.362, 0.8905, 0.842], ["N", 0.0159, 0.49, 0.4013], ["O", 0.9457, 0.6834, 0.863], ["O", 0.6911, 0.7401, 0.1306], ["O", 0.6247, 0.7787, 0.6561], ["N", 0.9525, 0.4559, 0.8613], ["Si", 0.5375, 0.7372, 0.7531], ["N", 0.3098, 0.2214, 0.0324], ["O", 0.5698, 0.6007, 0.4334], ["N", 0.1197, 0.8701, 0.9302], ["Al", 0.9905, 0.1028, 0.9105], ["O", 0.6628, 0.5267, 0.1491], ["O", 0.1005, 0.0619, 0.3476], ["Si", 0.3881, 0.9462, 0.0728], ["O", 0.4485, 0.6661, 0.2649], ["O", 0.9474, 0.2457, 0.8759], ["N", 0.9029, 0.9169, 0.5456], ["N", 0.839, 0.0947, 0.95], ["Si", 0.8707, 0.2519, 0.5974], ["O", 0.6234, 0.9243, 0.2456], ["N", 0.2219, 0.4514, 0.5523], ["Si", 0.0669, 0.7992, 0.3721], ["Si", 0.7553, 0.6193, 0.132], ["N", 0.1333, 0.7043, 0.0579], ["O", 0.4605, 0.458, 0.5492], ["N", 0.2349, 0.2271, 0.6827], ["N", 0.0406, 0.8638, 0.7153]]}, "run_times": ["r²SCAN and HSE06 on the channel's crystal in our DFT code (8 atoms): 8 s on 16 vCPUs (Intel Xeon).", "melt, quench and vibrations of the glass with PET-MAD, 6 runs (128 atoms): 2,176 to 3,354 s each on 4 vCPUs (AMD EPYC).", "r²SCAN relaxation of the glass in our DFT code, 6 runs (128 atoms): 141 to 323 s each on 16 vCPUs (Intel Xeon).", "levels of the glass in our DFT code, once with HSE06 and twice with dielectric-dependent PBE0, 6 runs (128 atoms): 265 to 355 s each on 16 vCPUs (Intel Xeon).", "melt and quench of the insulator on the channel with PET-MAD, 10 runs (303 atoms): 710 to 3,395 s each on 16 vCPUs (AMD EPYC, Intel Xeon).", "r²SCAN relaxation of the stack in our DFT code, 10 runs (399 atoms): 198 to 511 s each on 16 vCPUs (Intel Xeon)."]}